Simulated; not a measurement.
{"series": "Conductors on both sides of about 15 O atoms per nm²", "what_changes": "the conductor", "about": "These values are gathered from the members' own records, and the series may have further members that aren't given here. A pair of members is compared in the methods that have both. The methods disagree on it if two put it in opposite orders, each by more than any stated margin, and it's otherwise too close to tell if one is within that margin. Signs are counted likewise. A percentage is null where the mean size is within the margin. Agreement between methods doesn't show that they're right.", "quantities": [{"quantity": "the specific resistance at 300 K, in fΩ m²", "methods_and_checks": ["Landauer transmission at zero bias between perfect leads, by plane-wave DFT, with every method on one structure. The value is 1/G − (1/G₁ + 1/G₂)/2, where G₁ and G₂ are the ballistic conductances of the two leads alone. A join with foreign atoms is in the lowest form that was found with the conductors' faces free to rearrange, and not as a process would leave it. Leads of one conductor are aligned or twinned, so their clean join has no ordinary grain boundary and little or no resistance, whereas two conductors' has its own. Its values can differ twofold between nearly tied forms, or between repeats. This method missed its lab check. On sharp joins of 27 pairs of elemental metals, the main method differed from the resistances measured in cold, mostly sputtered multilayers by a factor of 1.8 on average, with 16 too high, and several off by over threefold. A magnet counted by a quarter of the sum of its two spins' resistances. Without the 4 pairs that mix most in those samples the mean factor was 1.6. Where two pairs' measurements differ by over 75%, it ordered them rightly 83% of the time. Through a layer of h-BN it was many orders of magnitude under the one measurement, whose transferred sheet may not have been in clean contact. We found no usable measurement for a conducting liner, a residue or a compound's join."], "members": [{"member": "Cu(001)", "note": "It has 15.6 per nm². From the bottom up, the repeat's layers of atoms around the O are 9 Cu / 9 Cu / 9 O + 8 Cu (over 2.6 Å) / 9 Cu / 9 Cu, with 1.8, 2.6, 2.5 and 1.8 Å between their mean heights. The plane there that the fewest bonds between the leads' atoms cross has 6% as many as in the lower crystal, counting a bond as fading from 2.6 to 2.91 Å. r²SCAN's resistance is with spin, and with moments of up to 0.3 μB at or near the join. Without spin the same structure has 3.61 fΩ m² (7% less). PBEsol and LDA lost those moments, which may be an artefact of r²SCAN, so the value without spin is the one to compare across methods. In PBEsol and LDA: some or all of the moments that the run started with faded. The largest moment between the leads is 0.3 μB in r²SCAN, 0.0 μB in PBEsol and 0.0 μB in LDA. Other forms, in r²SCAN: 3.44 (0.01 J/m² higher) and 3.79 (0.01 J/m² higher, and with no moments).", "r²SCAN": 3.88, "PBEsol": 3.22, "LDA": 3.28}, {"member": "Cu(111)", "note": "It has 15.1 per nm². From the bottom up, the repeat's layers of atoms around the O are 12 Cu / 12 Cu / 9 O / 12 Cu / 1 O / 12 Cu / 12 Cu, with 2.1, 1.5, 1.5, 1.0, 1.2 and 2.1 Å between their mean heights. One plane there is crossed by no bond of under 2.91 Å between the leads' atoms. Other forms, in r²SCAN: 2.24 (0.01 J/m² higher) and 1.99 (0.03 J/m² higher).", "r²SCAN": 2.24, "PBEsol": 2.09, "LAK": 2.35}, {"member": "Al(111)", "note": "It has 14.5 per nm². From the bottom up, the repeat's layers of atoms around the O are 9 Al / 5 Al / 9 O / 4 Al / 9 Al, with 2.4, 0.8, 0.8 and 2.4 Å between their mean heights. The plane there that the fewest bonds between the leads' atoms cross has 7% as many as in the lower crystal, counting a bond as fading from 2.91 to 3.25 Å. Other forms, in r²SCAN: 9.21 (0.01 J/m² higher) and 8.59 (0.03 J/m² higher).", "r²SCAN": 8.38, "PBEsol": 6.45, "LAK": 9.65}, {"member": "Al-terminated CuAl2(110)", "note": "It has 14.7 per nm². From the bottom up, the repeat's layers of atoms around the O are 3 Al / 7 Cu + 2 Al / 4 Al / 9 O + 5 Al (over 1.2 Å) / 6 Cu + 3 Al / 3 Al, with 0.9, 2.2, 1.2, 2.7 and 1.0 Å between their mean heights. One plane there is crossed by no bond of under 2.94 Å between the leads' atoms. In r²SCAN, PBEsol and LAK: a crystal's potential in the slab strays from its bulk's by over 0.15 eV somewhere, so the slab may be too short. Other forms, in r²SCAN: 18 (0.03 J/m² higher) and 16.3 (0.03 J/m² higher).", "r²SCAN": 16.8, "PBEsol": 12.4, "LAK": 18.8}, {"member": "Al3Sc(111)", "note": "It has 15.0 per nm². From the bottom up, the repeat's layers of atoms around the O are 9 Al + 3 Sc / 9 Al / 12 O / 3 Sc / 3 Sc / 1 O / 9 Al / 9 Al + 3 Sc, with 2.4, 0.9, 1.1, 0.7, 0.9, 0.8 and 2.3 Å between their mean heights. The plane there that the fewest bonds between the leads' atoms cross has 12% as many as in the lower crystal, counting a bond as fading from 2.98 to 3.32 Å. Other forms, in r²SCAN: 60.1 (0.03 J/m² higher) and 51.5 (0.05 J/m² higher).", "r²SCAN": 56.5, "PBEsol": 45.6, "LAK": 63.3}, {"member": "C54 TiSi2(001)", "note": "It has 15.3 per nm². From the bottom up, the repeat's layers of atoms around the O are 6 Si + 3 Ti / 6 Si + 3 Ti / 2 O + 2 Si + 2 Ti / 5 O + 2 Si / 2 O + 2 Si + 1 Ti / 6 Si + 3 Ti / 6 Si + 3 Ti, with 2.1, 2.1, 1.0, 1.4, 2.0 and 2.2 Å between their mean heights. The plane there that the fewest bonds between the leads' atoms cross has 7% as many as in the lower crystal, counting a bond as fading from 2.62 to 2.93 Å. Other forms, in r²SCAN: 14.1 (0.04 J/m² higher, and with moments of up to 0.3 μB) and 15 (0.06 J/m² higher, and with moments of up to 0.4 μB).", "r²SCAN": 9.63, "PBEsol": 8.76, "LAK": 10.3}, {"member": "CoAl(110)"}, {"member": "CoSi(001)", "note": "It has 15.6 per nm². From the bottom up, the repeat's layers of atoms around the O are 4 Co + 4 Si / 10 Co + 6 Si (over 1.0 Å) / 1 Co / 11 O + 8 Si (over 1.9 Å) / 1 Co + 1 O / 9 Co + 7 Si (over 1.2 Å) / 4 Co + 4 Si, with 1.8, 1.6, 1.5, 1.6, 1.7 and 1.8 Å between their mean heights. The plane there that the fewest bonds between the leads' atoms cross has 4% as many as in the lower crystal, counting a bond as fading from 2.36 to 2.64 Å. r²SCAN's resistance is with spin, and with moments of up to 2.1 μB at or near the join. Without spin the same structure has 183 fΩ m² (48% less), though that slab has about 15 Å of each crystal, k-points that span 57 Å and Fermi–Dirac occupations at 300 K. PBEsol and LDA kept moments too, so the value without spin needn't be the truer one. In r²SCAN, PBEsol and LDA: a crystal has few channels. In r²SCAN, PBEsol and LDA: the program recommends a higher cutoff, though in four stacks with CoSi one that was 1.6 times as high changed PBEsol's resistance by under 0.3%. In PBEsol and LDA: a crystal's potential in the slab strays from its bulk's by over 0.15 eV somewhere, so the slab may be too short. In PBEsol and LDA: some or all of the moments that the run started with faded. The largest moment between the leads is 2.1 μB in r²SCAN, 1.8 μB in PBEsol and 1.7 μB in LDA. Other forms, in r²SCAN: 157 (0.05 J/m² higher) and 150 (0.05 J/m² higher).", "r²SCAN": 353.0, "PBEsol": 108.0, "LDA": 100.0}, {"member": "Ir(001)", "note": "It has 15.2 per nm². From the bottom up, the repeat's layers of atoms around the O are 8 Ir / 8 Ir / 8 O + 1 Ir / 6 Ir + 1 O / 8 Ir / 8 Ir, with 1.9, 2.0, 1.6, 1.8 and 1.9 Å between their mean heights. One plane there is crossed by no bond of under 3.13 Å between the leads' atoms. Other forms, in r²SCAN: 0.996 (0.02 J/m² higher) and 1.51 (0.14 J/m² higher).", "r²SCAN": 0.953, "PBEsol": 0.861, "LAK": 1.07, "PBEsol+SOC": 0.938}, {"member": "Ir(111)", "note": "It has 15.6 per nm². From the bottom up, the repeat's layers of atoms around the O are 9 Ir / 6 Ir / 9 O / 9 Ir / 9 Ir, with 2.1, 1.3, 2.0 and 2.2 Å between their mean heights. One plane there is crossed by no bond of under 3.13 Å between the leads' atoms. Other forms, in r²SCAN: 0.287 (0.00 J/m² higher) and 0.907 (0.08 J/m² higher).", "r²SCAN": 0.779, "PBEsol": 0.699, "LAK": 0.881, "PBEsol+SOC": 0.807}, {"member": "IrAl(110)", "note": "It has 15.8 per nm². From the bottom up, the repeat's layers of atoms around the O are 8 Ir + 2 Al (over 0.9 Å) / 4 Al + 1 O / 6 O + 2 Al (over 0.8 Å) / 4 Al + 3 O (over 0.7 Å) / 7 Ir + 3 Al (over 0.9 Å), with 2.0, 1.2, 1.3 and 2.2 Å between their mean heights. The plane there that the fewest bonds between the leads' atoms cross has 11% as many as in the lower crystal, counting a bond as fading from 2.67 to 2.98 Å. Other forms, in r²SCAN: 69.9 (0.01 J/m² higher, and with moments of up to 0.3 μB) and 87.9 (0.04 J/m² higher).", "r²SCAN": 176.0, "PBEsol": 118.0, "LAK": 225.0, "PBEsol+SOC": 106.0}, {"member": "Mo(001)", "note": "It has 15.1 per nm². From the bottom up, the repeat's layers of atoms around the O are 6 Mo / 6 Mo / 6 Mo + 2 O / 5 O + 4 Mo / 6 Mo + 2 O / 6 Mo / 6 Mo, with 1.6, 1.7, 1.9, 1.9, 1.7 and 1.6 Å between their mean heights. The plane there that the fewest bonds between the leads' atoms cross has 26% as many as in the lower crystal, counting a bond as fading from 2.81 to 3.14 Å. Other forms, in r²SCAN: 2.42 (0.03 J/m² higher) and 2.94 (0.04 J/m² higher).", "r²SCAN": 2.32, "PBEsol": 2.14, "LAK": 2.51}, {"member": "Mo(110)", "note": "It has 14.2 per nm². From the bottom up, the repeat's layers of atoms around the O are 8 Mo / 8 Mo / 8 O / 8 Mo, with 2.2, 1.3 and 2.1 Å between their mean heights. One plane there is crossed by no bond of under 3.14 Å between the leads' atoms.", "r²SCAN": 4.02, "PBEsol": 3.44, "LAK": 4.55}, {"member": "MoSi2(110)", "note": "It has 15.5 per nm². The given form has 9 more of the conductor's atoms than two perfect faces. That takes diffusion, so a real interface needn't reach it. From the bottom up, the repeat's layers of atoms around the O are 7 Si + 4 Mo / 1 Mo / 11 O + 8 Si + 1 Mo (over 1.9 Å) / 1 Mo / 7 Si + 4 Mo, with 0.9, 2.4, 2.5 and 0.6 Å between their mean heights. The plane there that the fewest bonds between the leads' atoms cross has 8% as many as in the lower crystal, counting a bond as fading from 2.68 to 3.0 Å. r²SCAN's resistance is with spin, and with moments of up to 0.9 μB at or near the join. Without spin the same structure has 113 fΩ m² (82% less). PBEsol and LDA kept moments too, so the value without spin needn't be the truer one. In r²SCAN, PBEsol and LDA: a crystal has few channels. The largest moment between the leads is 0.9 μB in r²SCAN, 0.8 μB in PBEsol and 0.7 μB in LDA. Other forms, in r²SCAN: 616 (0.00 J/m² higher) and 197 (0.05 J/m² higher, and with no moments).", "r²SCAN": 615.0, "PBEsol": 337.0, "LDA": 250.0}, {"member": "NiAl(110)", "note": "It has 15.5 per nm². From the bottom up, the repeat's layers of atoms around the O are 8 Ni + 2 Al / 5 Al / 9 O / 5 Al / 7 Ni + 3 Al, with 2.0, 1.0, 0.9 and 2.1 Å between their mean heights. The plane there that the fewest bonds between the leads' atoms cross has 5% as many as in the lower crystal, counting a bond as fading from 2.55 to 2.85 Å. Other forms, in r²SCAN: 10.8 (0.02 J/m² higher) and 9.87 (0.02 J/m² higher).", "r²SCAN": 9.15, "PBEsol": 7.68, "LAK": 9.97}, {"member": "NiSi(010)", "note": "It has 15.8 per nm². From the bottom up, the repeat's layers of atoms around the O are 4 Ni + 4 Si / 6 Ni + 4 Si (over 0.8 Å) / 9 O + 4 Si (over 2.3 Å) / 1 Si / 2 Si / 7 Ni + 3 Si (over 0.7 Å) / 5 Ni + 4 Si (over 0.8 Å), with 1.8, 2.7, 1.7, 0.7, 1.3 and 1.9 Å between their mean heights. One plane there is crossed by no bond of under 2.6 Å between the leads' atoms. Other forms, in r²SCAN: 38.9 (0.01 J/m² higher) and 29.4 (0.01 J/m² higher).", "r²SCAN": 46.6, "PBEsol": 37.4, "LAK": 52.2}, {"member": "Rh(001)", "note": "It has 15.6 per nm². From the bottom up, the repeat's layers of atoms around the O are 8 Rh / 8 Rh / 1 O / 8 Rh / 8 O / 8 Rh / 8 Rh, with 1.9, 1.0, 1.0, 1.5, 1.5 and 1.9 Å between their mean heights. One plane there is crossed by no bond of under 3.09 Å between the leads' atoms. Other forms, in r²SCAN: 0.649 (0.00 J/m² higher).", "r²SCAN": 0.649, "PBEsol": 0.584, "LAK": 0.744}, {"member": "Rh(111)", "note": "It has 14.2 per nm². From the bottom up, the repeat's layers of atoms around the O are 9 Rh / 9 Rh / 8 O / 8 Rh / 9 Rh, with 2.2, 2.0, 1.3 and 2.2 Å between their mean heights. One plane there is crossed by no bond of under 3.09 Å between the leads' atoms. Other forms, in r²SCAN: 0.876 (0.04 J/m² higher) and 0.465 (0.06 J/m² higher).", "r²SCAN": 0.66, "PBEsol": 0.581, "LAK": 0.763}, {"member": "RhAl(110)", "note": "It has 14.3 per nm². The given form has 8 more of the conductor's atoms than two perfect faces. That takes diffusion, so a real interface needn't reach it. From the bottom up, the repeat's layers of atoms around the O are 7 Rh + 3 Al (over 0.6 Å) / 4 Al + 4 O / 5 O + 4 Al / 7 Rh + 3 Al / 5 Al + 5 Rh, with 2.1, 1.1, 2.1 and 2.2 Å between their mean heights. The plane there that the fewest bonds between the leads' atoms cross has 7% as many as in the lower crystal, counting a bond as fading from 2.66 to 2.97 Å. r²SCAN's resistance is with spin, and with moments of up to 0.4 μB at or near the join. Without spin the same structure has 12.6 fΩ m² (11% less). PBEsol and LDA lost those moments, which may be an artefact of r²SCAN, so the value without spin is the one to compare across methods. In PBEsol and LDA: some or all of the moments that the run started with faded. The largest moment between the leads is 0.4 μB in r²SCAN, 0.0 μB in PBEsol and 0.0 μB in LDA. Other forms, in r²SCAN: 15.5 (0.10 J/m² higher, and with no moments).", "r²SCAN": 14.2, "PBEsol": 10.6, "LDA": 10.5}, {"member": "Ru(0001)", "note": "It has 15.8 per nm². From the bottom up, the repeat's layers of atoms around the O are 9 Ru / 9 Ru / 9 O / 9 Ru / 9 Ru, with 2.1, 2.0, 1.4 and 2.2 Å between their mean heights. One plane there is crossed by no bond of under 3.04 Å between the leads' atoms. Other forms, in r²SCAN: 0.76 (0.09 J/m² higher).", "r²SCAN": 0.733, "PBEsol": 0.644, "LAK": 0.835}, {"member": "Ru(10-10)", "note": "It has 15.6 per nm². From the bottom up, the repeat's layers of atoms around the O are 5 Ru / 5 Ru / 5 Ru / 5 Ru / 5 O / 4 O / 5 Ru / 5 Ru / 5 Ru / 5 Ru, with 0.8, 1.5, 0.9, 1.0, 0.9, 0.9, 0.9, 1.5 and 0.8 Å between their mean heights. One plane there is crossed by no bond of under 3.04 Å between the leads' atoms.", "r²SCAN": 1.42, "PBEsol": 1.31, "LAK": 1.55}, {"member": "RuAl(110)", "note": "It has 14.3 per nm². From the bottom up, the repeat's layers of atoms around the O are 8 Ru + 2 Al / 5 Al / 9 O / 5 Al / 7 Ru + 3 Al, with 2.2, 0.9, 1.0 and 2.1 Å between their mean heights. The plane there that the fewest bonds between the leads' atoms cross has 11% as many as in the lower crystal, counting a bond as fading from 2.66 to 2.97 Å. r²SCAN's resistance is with spin, and with moments of up to 0.7 μB at or near the join. Without spin the same structure has 7.28 fΩ m² (within 1%). PBEsol and LDA lost those moments, which may be an artefact of r²SCAN, so the value without spin is the one to compare across methods. In PBEsol and LDA: some or all of the moments that the run started with faded. The largest moment between the leads is 0.7 μB in r²SCAN, 0.0 μB in PBEsol and 0.0 μB in LDA. Other forms, in r²SCAN: 6.85 (0.01 J/m² higher).", "r²SCAN": 7.3, "PBEsol": 5.99, "LDA": 6.06}, {"member": "Si-terminated CoSi2(111)", "note": "It has 14.7 per nm². From the bottom up, the repeat's layers of atoms around the O are 5 Si / 5 Co + 5 Si (over 0.8 Å) / 3 Co / 3 Si / 9 O + 5 Si (over 1.7 Å) / 2 Si / 2 Co / 5 Co + 5 Si (over 0.9 Å) / 5 Si, with 1.2, 1.2, 0.8, 1.7, 1.8, 0.9, 1.1 and 1.2 Å between their mean heights. The plane there that the fewest bonds between the leads' atoms cross has 6% as many as in the lower crystal, counting a bond as fading from 2.37 to 2.65 Å. Other forms, in r²SCAN: 55.5 (0.08 J/m² higher) and 34.5 (0.09 J/m² higher).", "r²SCAN": 52.8, "PBEsol": 42.9, "LAK": 61.3}, {"member": "Si-terminated NiSi2(111)", "note": "It has 14.3 per nm². From the bottom up, the repeat's layers of atoms around the O are 5 Si / 5 Ni / 5 Si + 1 Ni (over 0.6 Å) / 3 O + 1 Ni + 1 Si / 5 Si + 4 O (over 0.9 Å) / 2 O + 1 Ni / 5 Si / 5 Ni + 5 Si (over 0.8 Å), with 0.7, 1.0, 1.5, 1.3, 1.0, 1.6 and 1.1 Å between their mean heights. The plane there that the fewest bonds between the leads' atoms cross has 30% as many as in the lower crystal, counting a bond as fading from 2.4 to 2.68 Å. Other forms, in r²SCAN: 61.7 (0.01 J/m² higher) and 13 (0.02 J/m² higher).", "r²SCAN": 8.89, "PBEsol": 7.38, "LAK": 9.62}, {"member": "W(001)", "note": "It has 14.9 per nm². From the bottom up, the repeat's layers of atoms around the O are 6 W / 6 W / 9 O / 6 W / 6 W, with 1.6, 1.4, 1.4 and 1.6 Å between their mean heights. One plane there is crossed by no bond of under 3.16 Å between the leads' atoms.", "r²SCAN": 3.94, "PBEsol": 3.5, "LAK": 4.28, "PBEsol+SOC": 4.05}, {"member": "W(110)", "note": "It has 15.8 per nm². From the bottom up, the repeat's layers of atoms around the O are 8 W / 8 W / 8 O / 1 O / 8 W / 8 W, with 2.2, 1.3, 1.2, 0.9 and 2.2 Å between their mean heights. One plane there is crossed by no bond of under 3.16 Å between the leads' atoms. Other forms, in r²SCAN: 3.52 (0.13 J/m² higher).", "r²SCAN": 5.19, "PBEsol": 4.32, "LAK": 5.91, "PBEsol+SOC": 5.14}, {"member": "WSi2(110)", "note": "It has 15.5 per nm². From the bottom up, the repeat's layers of atoms around the O are 7 Si + 4 W / 1 W / 11 O + 8 Si + 1 W (over 1.8 Å) / 1 W / 7 Si + 4 W, with 0.8, 2.4, 2.5 and 0.6 Å between their mean heights. The plane there that the fewest bonds between the leads' atoms cross has 14% as many as in the lower crystal, counting a bond as fading from 2.69 to 3.0 Å. In r²SCAN, PBEsol, LAK and PBEsol+SOC: a crystal has few channels. In PBEsol+SOC: the sum over k-points may be over 5% off. Other forms, in r²SCAN: 334 (0.02 J/m² higher, and with moments of up to 0.8 μB) and 351 (0.04 J/m² higher, and with moments of up to 0.6 μB).", "r²SCAN": 93.5, "PBEsol": 68.1, "LAK": 98.5, "PBEsol+SOC": 60.6}]}, {"quantity": "the least work of separation that was found, with the foreign atoms free to take either face, in J/m²", "methods_and_checks": ["Plane-wave DFT, at 0 K, with the other methods as single points. A join with foreign atoms is in the lowest form that was found with the conductors' faces free to rearrange, and not as a process would leave it. Leads of one conductor are aligned or twinned, so their clean join has no ordinary grain boundary and little or no resistance, whereas two conductors' has its own. Its values can differ twofold between nearly tied forms, or between repeats. The work of separation is the least that was found for a cut at the join, with the foreign atoms free to take any place on either face, so a fast crack may need more. The leads' atoms only relax after each such move, though that can rebuild a face. None comes from or goes to the bulk on parting, so the faces keep any vacancies of the join. Works of adhesion missed our lab check, on 12 similar pairs, nearly all with Cu. Clean cells at 0 K differed from the measurements, most of which were made hot, by 99% of their size on average (10 too high)."], "members": [{"member": "Cu(001)", "note": "It has 15.6 per nm². From the bottom up, the repeat's layers of atoms around the O are 9 Cu / 9 Cu / 9 O + 8 Cu (over 2.6 Å) / 9 Cu / 9 Cu, with 1.8, 2.6, 2.5 and 1.8 Å between their mean heights. The plane there that the fewest bonds between the leads' atoms cross has 6% as many as in the lower crystal, counting a bond as fading from 2.6 to 2.91 Å. On parting, 5 Cu of the leads moved by over 1 Å (up to 2.4), and the work includes whatever that rebuilding gains.", "r²SCAN": 0.92, "PBEsol": 0.78, "RPBE": 0.2}, {"member": "Cu(111)", "note": "It has 15.1 per nm². From the bottom up, the repeat's layers of atoms around the O are 12 Cu / 12 Cu / 9 O / 12 Cu / 1 O / 12 Cu / 12 Cu, with 2.1, 1.5, 1.5, 1.0, 1.2 and 2.1 Å between their mean heights. One plane there is crossed by no bond of under 2.91 Å between the leads' atoms. On parting, 12 Cu of the leads moved by over 1 Å (up to 3.9), and the work includes whatever that rebuilding gains. A small or negative work, as in RPBE, is unsure, since these methods have no long-range dispersion and only r²SCAN relaxed the gap. A negative one can mean that the rearranged halves lie lower, or that the faces repel at that gap in that method.", "r²SCAN": 0.81, "PBEsol": 0.86, "RPBE": -0.14}, {"member": "Al(111)", "note": "It has 14.5 per nm². From the bottom up, the repeat's layers of atoms around the O are 9 Al / 5 Al / 9 O / 4 Al / 9 Al, with 2.4, 0.8, 0.8 and 2.4 Å between their mean heights. The plane there that the fewest bonds between the leads' atoms cross has 7% as many as in the lower crystal, counting a bond as fading from 2.91 to 3.25 Å. On parting, 5 Al of the leads moved by over 1 Å (up to 1.8), and the work includes whatever that rebuilding gains.", "r²SCAN": 0.69, "PBEsol": 0.6, "RPBE": 0.32}, {"member": "Al-terminated CuAl2(110)", "note": "It has 14.7 per nm². From the bottom up, the repeat's layers of atoms around the O are 3 Al / 7 Cu + 2 Al / 4 Al / 9 O + 5 Al (over 1.2 Å) / 6 Cu + 3 Al / 3 Al, with 0.9, 2.2, 1.2, 2.7 and 1.0 Å between their mean heights. One plane there is crossed by no bond of under 2.94 Å between the leads' atoms. On parting, 3 Al of the leads moved by over 1 Å (up to 2.0), and the work includes whatever that rebuilding gains.", "r²SCAN": 1.54, "PBEsol": 1.53, "RPBE": 0.99}, {"member": "Al3Sc(111)", "note": "It has 15.0 per nm². From the bottom up, the repeat's layers of atoms around the O are 9 Al + 3 Sc / 9 Al / 12 O / 3 Sc / 3 Sc / 1 O / 9 Al / 9 Al + 3 Sc, with 2.4, 0.9, 1.1, 0.7, 0.9, 0.8 and 2.3 Å between their mean heights. The plane there that the fewest bonds between the leads' atoms cross has 12% as many as in the lower crystal, counting a bond as fading from 2.98 to 3.32 Å. On parting, 4 Sc + 1 Al of the leads moved by over 1 Å (up to 2.1), and the work includes whatever that rebuilding gains.", "r²SCAN": 1.4, "PBEsol": 1.41, "RPBE": 0.92}, {"member": "C54 TiSi2(001)", "note": "It has 15.3 per nm². From the bottom up, the repeat's layers of atoms around the O are 6 Si + 3 Ti / 6 Si + 3 Ti / 2 O + 2 Si + 2 Ti / 5 O + 2 Si / 2 O + 2 Si + 1 Ti / 6 Si + 3 Ti / 6 Si + 3 Ti, with 2.1, 2.1, 1.0, 1.4, 2.0 and 2.2 Å between their mean heights. The plane there that the fewest bonds between the leads' atoms cross has 7% as many as in the lower crystal, counting a bond as fading from 2.62 to 2.93 Å. On parting, 5 Si of the leads moved by over 1 Å (up to 1.5), and the work includes whatever that rebuilding gains.", "r²SCAN": 1.03, "PBEsol": 1.19, "RPBE": 0.5}, {"member": "CoAl(110)"}, {"member": "CoSi(001)", "note": "It has 15.6 per nm². From the bottom up, the repeat's layers of atoms around the O are 4 Co + 4 Si / 10 Co + 6 Si (over 1.0 Å) / 1 Co / 11 O + 8 Si (over 1.9 Å) / 1 Co + 1 O / 9 Co + 7 Si (over 1.2 Å) / 4 Co + 4 Si, with 1.8, 1.6, 1.5, 1.6, 1.7 and 1.8 Å between their mean heights. The plane there that the fewest bonds between the leads' atoms cross has 4% as many as in the lower crystal, counting a bond as fading from 2.36 to 2.64 Å. On parting, 3 Si + 1 Co of the leads moved by over 1 Å (up to 3.7), and the work includes whatever that rebuilding gains.", "r²SCAN": 1.12, "PBEsol": 1.09, "RPBE": 0.68}, {"member": "Ir(001)", "note": "It has 15.2 per nm². From the bottom up, the repeat's layers of atoms around the O are 8 Ir / 8 Ir / 8 O + 1 Ir / 6 Ir + 1 O / 8 Ir / 8 Ir, with 1.9, 2.0, 1.6, 1.8 and 1.9 Å between their mean heights. One plane there is crossed by no bond of under 3.13 Å between the leads' atoms. On parting, 2 Ir of the leads moved by over 1 Å (up to 2.7), and the work includes whatever that rebuilding gains.", "r²SCAN": 1.72, "PBEsol": 1.61, "RPBE": 0.72}, {"member": "Ir(111)", "note": "It has 15.6 per nm². From the bottom up, the repeat's layers of atoms around the O are 9 Ir / 6 Ir / 9 O / 9 Ir / 9 Ir, with 2.1, 1.3, 2.0 and 2.2 Å between their mean heights. One plane there is crossed by no bond of under 3.13 Å between the leads' atoms. On parting, 1 Ir of the leads moved by over 1 Å (up to 3.6), and the work includes whatever that rebuilding gains.", "r²SCAN": 2.17, "PBEsol": 2.05, "RPBE": 0.98}, {"member": "IrAl(110)", "note": "It has 15.8 per nm². From the bottom up, the repeat's layers of atoms around the O are 8 Ir + 2 Al (over 0.9 Å) / 4 Al + 1 O / 6 O + 2 Al (over 0.8 Å) / 4 Al + 3 O (over 0.7 Å) / 7 Ir + 3 Al (over 0.9 Å), with 2.0, 1.2, 1.3 and 2.2 Å between their mean heights. The plane there that the fewest bonds between the leads' atoms cross has 11% as many as in the lower crystal, counting a bond as fading from 2.67 to 2.98 Å. On parting, 4 Al of the leads moved by over 1 Å (up to 2.5), and the work includes whatever that rebuilding gains.", "r²SCAN": 1.57, "PBEsol": 1.49, "RPBE": 1.11}, {"member": "Mo(001)", "note": "It has 15.1 per nm². From the bottom up, the repeat's layers of atoms around the O are 6 Mo / 6 Mo / 6 Mo + 2 O / 5 O + 4 Mo / 6 Mo + 2 O / 6 Mo / 6 Mo, with 1.6, 1.7, 1.9, 1.9, 1.7 and 1.6 Å between their mean heights. The plane there that the fewest bonds between the leads' atoms cross has 26% as many as in the lower crystal, counting a bond as fading from 2.81 to 3.14 Å.", "r²SCAN": 2.54, "PBEsol": 2.64, "RPBE": 1.58}, {"member": "Mo(110)", "note": "It has 14.2 per nm². From the bottom up, the repeat's layers of atoms around the O are 8 Mo / 8 Mo / 8 O / 8 Mo, with 2.2, 1.3 and 2.1 Å between their mean heights. One plane there is crossed by no bond of under 3.14 Å between the leads' atoms.", "r²SCAN": 1.75, "PBEsol": 1.75, "RPBE": 0.85}, {"member": "MoSi2(110)", "note": "It has 15.5 per nm². The given form has 9 more of the conductor's atoms than two perfect faces. That takes diffusion, so a real interface needn't reach it. From the bottom up, the repeat's layers of atoms around the O are 7 Si + 4 Mo / 1 Mo / 11 O + 8 Si + 1 Mo (over 1.9 Å) / 1 Mo / 7 Si + 4 Mo, with 0.9, 2.4, 2.5 and 0.6 Å between their mean heights. The plane there that the fewest bonds between the leads' atoms cross has 8% as many as in the lower crystal, counting a bond as fading from 2.68 to 3.0 Å. On parting, 3 Si of the leads moved by over 1 Å (up to 1.9), and the work includes whatever that rebuilding gains.", "r²SCAN": 1.75, "PBEsol": 1.75, "RPBE": 1.12}, {"member": "NiAl(110)", "note": "It has 15.5 per nm². From the bottom up, the repeat's layers of atoms around the O are 8 Ni + 2 Al / 5 Al / 9 O / 5 Al / 7 Ni + 3 Al, with 2.0, 1.0, 0.9 and 2.1 Å between their mean heights. The plane there that the fewest bonds between the leads' atoms cross has 5% as many as in the lower crystal, counting a bond as fading from 2.55 to 2.85 Å. On parting, 3 Al of the leads moved by over 1 Å (up to 1.6), and the work includes whatever that rebuilding gains.", "r²SCAN": 2.19, "PBEsol": 2.21, "RPBE": 1.51}, {"member": "NiSi(010)", "note": "It has 15.8 per nm². From the bottom up, the repeat's layers of atoms around the O are 4 Ni + 4 Si / 6 Ni + 4 Si (over 0.8 Å) / 9 O + 4 Si (over 2.3 Å) / 1 Si / 2 Si / 7 Ni + 3 Si (over 0.7 Å) / 5 Ni + 4 Si (over 0.8 Å), with 1.8, 2.7, 1.7, 0.7, 1.3 and 1.9 Å between their mean heights. One plane there is crossed by no bond of under 2.6 Å between the leads' atoms. On parting, 4 Si of the leads moved by over 1 Å (up to 3.6), and the work includes whatever that rebuilding gains.", "r²SCAN": 0.86, "PBEsol": 0.87, "RPBE": 0.55}, {"member": "Rh(001)", "note": "It has 15.6 per nm². From the bottom up, the repeat's layers of atoms around the O are 8 Rh / 8 Rh / 1 O / 8 Rh / 8 O / 8 Rh / 8 Rh, with 1.9, 1.0, 1.0, 1.5, 1.5 and 1.9 Å between their mean heights. One plane there is crossed by no bond of under 3.09 Å between the leads' atoms.", "r²SCAN": 1.75, "PBEsol": 1.53, "RPBE": 0.65}, {"member": "Rh(111)", "note": "It has 14.2 per nm². From the bottom up, the repeat's layers of atoms around the O are 9 Rh / 9 Rh / 8 O / 8 Rh / 9 Rh, with 2.2, 2.0, 1.3 and 2.2 Å between their mean heights. One plane there is crossed by no bond of under 3.09 Å between the leads' atoms.", "r²SCAN": 1.23, "PBEsol": 1.17, "RPBE": 0.29}, {"member": "RhAl(110)", "note": "It has 14.3 per nm². The given form has 8 more of the conductor's atoms than two perfect faces. That takes diffusion, so a real interface needn't reach it. From the bottom up, the repeat's layers of atoms around the O are 7 Rh + 3 Al (over 0.6 Å) / 4 Al + 4 O / 5 O + 4 Al / 7 Rh + 3 Al / 5 Al + 5 Rh, with 2.1, 1.1, 2.1 and 2.2 Å between their mean heights. The plane there that the fewest bonds between the leads' atoms cross has 7% as many as in the lower crystal, counting a bond as fading from 2.66 to 2.97 Å. On parting, 8 Al of the leads moved by over 1 Å (up to 3.0), and the work includes whatever that rebuilding gains.", "r²SCAN": 1.57, "PBEsol": 1.66, "RPBE": 0.96}, {"member": "Ru(0001)", "note": "It has 15.8 per nm². From the bottom up, the repeat's layers of atoms around the O are 9 Ru / 9 Ru / 9 O / 9 Ru / 9 Ru, with 2.1, 2.0, 1.4 and 2.2 Å between their mean heights. One plane there is crossed by no bond of under 3.04 Å between the leads' atoms. A small or negative work, as in RPBE, is unsure, since these methods have no long-range dispersion and only r²SCAN relaxed the gap.", "r²SCAN": 1.09, "PBEsol": 1.01, "RPBE": 0.1}, {"member": "Ru(10-10)", "note": "It has 15.6 per nm². From the bottom up, the repeat's layers of atoms around the O are 5 Ru / 5 Ru / 5 Ru / 5 Ru / 5 O / 4 O / 5 Ru / 5 Ru / 5 Ru / 5 Ru, with 0.8, 1.5, 0.9, 1.0, 0.9, 0.9, 0.9, 1.5 and 0.8 Å between their mean heights. One plane there is crossed by no bond of under 3.04 Å between the leads' atoms.", "r²SCAN": 1.81, "PBEsol": 1.69, "RPBE": 0.67}, {"member": "RuAl(110)", "note": "It has 14.3 per nm². From the bottom up, the repeat's layers of atoms around the O are 8 Ru + 2 Al / 5 Al / 9 O / 5 Al / 7 Ru + 3 Al, with 2.2, 0.9, 1.0 and 2.1 Å between their mean heights. The plane there that the fewest bonds between the leads' atoms cross has 11% as many as in the lower crystal, counting a bond as fading from 2.66 to 2.97 Å. On parting, 6 Al of the leads moved by over 1 Å (up to 2.3), and the work includes whatever that rebuilding gains.", "r²SCAN": 1.73, "PBEsol": 1.79, "RPBE": 1.18}, {"member": "Si-terminated CoSi2(111)", "note": "It has 14.7 per nm². From the bottom up, the repeat's layers of atoms around the O are 5 Si / 5 Co + 5 Si (over 0.8 Å) / 3 Co / 3 Si / 9 O + 5 Si (over 1.7 Å) / 2 Si / 2 Co / 5 Co + 5 Si (over 0.9 Å) / 5 Si, with 1.2, 1.2, 0.8, 1.7, 1.8, 0.9, 1.1 and 1.2 Å between their mean heights. The plane there that the fewest bonds between the leads' atoms cross has 6% as many as in the lower crystal, counting a bond as fading from 2.37 to 2.65 Å. On parting, 4 Si of the leads moved by over 1 Å (up to 2.7), and the work includes whatever that rebuilding gains.", "r²SCAN": 1.17, "PBEsol": 1.11, "RPBE": 0.69}, {"member": "Si-terminated NiSi2(111)", "note": "It has 14.3 per nm². From the bottom up, the repeat's layers of atoms around the O are 5 Si / 5 Ni / 5 Si + 1 Ni (over 0.6 Å) / 3 O + 1 Ni + 1 Si / 5 Si + 4 O (over 0.9 Å) / 2 O + 1 Ni / 5 Si / 5 Ni + 5 Si (over 0.8 Å), with 0.7, 1.0, 1.5, 1.3, 1.0, 1.6 and 1.1 Å between their mean heights. The plane there that the fewest bonds between the leads' atoms cross has 30% as many as in the lower crystal, counting a bond as fading from 2.4 to 2.68 Å. On parting, 3 Si + 2 Ni of the leads moved by over 1 Å (up to 3.1), and the work includes whatever that rebuilding gains.", "r²SCAN": 0.81, "PBEsol": 0.84, "RPBE": 0.32}, {"member": "W(001)", "note": "It has 14.9 per nm². From the bottom up, the repeat's layers of atoms around the O are 6 W / 6 W / 9 O / 6 W / 6 W, with 1.6, 1.4, 1.4 and 1.6 Å between their mean heights. One plane there is crossed by no bond of under 3.16 Å between the leads' atoms.", "r²SCAN": 2.79, "PBEsol": 2.81, "RPBE": 1.57}, {"member": "W(110)", "note": "It has 15.8 per nm². From the bottom up, the repeat's layers of atoms around the O are 8 W / 8 W / 8 O / 1 O / 8 W / 8 W, with 2.2, 1.3, 1.2, 0.9 and 2.2 Å between their mean heights. One plane there is crossed by no bond of under 3.16 Å between the leads' atoms.", "r²SCAN": 1.22, "PBEsol": 1.19, "RPBE": 0.32}, {"member": "WSi2(110)", "note": "It has 15.5 per nm². From the bottom up, the repeat's layers of atoms around the O are 7 Si + 4 W / 1 W / 11 O + 8 Si + 1 W (over 1.8 Å) / 1 W / 7 Si + 4 W, with 0.8, 2.4, 2.5 and 0.6 Å between their mean heights. The plane there that the fewest bonds between the leads' atoms cross has 14% as many as in the lower crystal, counting a bond as fading from 2.69 to 3.0 Å. On parting, 7 Si of the leads moved by over 1 Å (up to 2.5), and the work includes whatever that rebuilding gains.", "r²SCAN": 1.75, "PBEsol": 1.88, "RPBE": 1.08}]}]}